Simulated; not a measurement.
{"formula": "Nb5Zn", "space_group": "Cmmm", "property": "plasma frequency and Fermi velocity", "method": {"name": "r²SCAN", "program": "The DFT code and BoltzTraP2 26.3.1", "known_error": "In our tests on 28 metals, its plasma frequencies missed the measured ones by 13% in the median and were mostly too high, most of all in the magnets Fe and FeSn, at 1.7 and 2.6 times the measured."}, "notes": ["BoltzTraP2 interpolated the bands from 822 irreducible k-points. The sums over the Fermi surface are at 300 K, without spin–orbit coupling. The plasma frequency is Drude's, unscreened. All electrons are taken to have one mean free path λ, which isn't calculated. Correlations that make electrons heavier are left out."], "caution": "The crystal's structure or ground state is in some doubt; see the notes after the results.", "structure": {"cell": {"a": 4.497, "b": 13.507, "c": 3.428}, "sites": [["Nb", "2a", 0, 0, 0], ["Nb", "4i", 0, 0.3322, 0], ["Nb", "4j", 0, 0.1606, 0.5], ["Zn", "2c", 0.5, 0, 0.5]], "relaxed_in": "r²SCAN", "starting_structure": "a calculated one from the Alexandria database"}, "values": {"plasma_frequency_eV": 4.98, "rms_fermi_velocity_1e5_m_per_s": 4.11, "resistivity_times_mean_free_path_1e-16_ohm_m2": 8.87, "lowest_plasma_frequency_eV": 4.16, "highest_plasma_frequency_eV": 6.05, "resistivity_times_mean_free_path_along_best_axis_1e-16_ohm_m2": 6.27, "resistivity_times_mean_free_path_along_worst_axis_1e-16_ohm_m2": 12.1}, "ground_state": {"method": "r²SCAN", "program": "dft", "energy_above_hull_meV_per_atom": 52, "magnetic_order": "none"}, "notes_on_the_results": {"notes": ["The plasma frequency is 6.05 eV along c, 4.52 along b and 4.16 along a, with a root mean square of 4.98. On their own k-mesh, these sums have 0.97 states per eV and atom at the Fermi level.", "The resistivity times λ is 6.27 × 10⁻¹⁶ Ω m² along c, 10.4 along b and 12.1 along a, with a harmonic mean of 8.87.", "The remaining notes are on the crystal's structure and ground state.", "Another structure of this formula, one from Alexandria in space group P4/mmm, lies 20 meV per atom below the crystal."]}, "run_times": {"this_property": ["r²SCAN single point with band energies (6 atoms, 384 k-points, bands at 132 k-points): 10 s on 4 vCPUs (Intel Xeon).", "r²SCAN single point with band energies, 4 runs (6 atoms, 384 k-points): from 5 s (bands at 320 k-points) to 9 s (bands at 822 k-points) on 16 vCPUs, summing to 25 s.", "BoltzTraP2, band interpolation and Boltzmann transport, 3 runs (6 atoms, 6 bands): from 4 s (132 irreducible k-points) to 8 s (822 irreducible k-points) on 4 vCPUs (AMD EPYC), summing to 17 s.", "Together these used 8.5 vCPU-minutes."]}}